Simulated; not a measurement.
{"formula": "AlCl3", "space_group": "C2/m", "property": "surface energy and band edges", "of": {"face": "(1 1 0)", "termination": "Cl, with Cl at 1.03 Å and Al at 1.28 Å beneath it as cut"}, "method": {"name": "r²SCAN+rVV10 on a slab, with HSE06 for the band edges that are marked so", "program": "dft", "known_error": "In our tests on ten faces, ionisation energies were on average 0.4 eV off in HSE06 and 0.8 in r²SCAN, and up to 1.1 and 1.7 too low (MgO), and seven faces' affinities 0.3 and 0.4 eV off on average, and up to 0.9 and 1.2; the surface energy is untested."}, "notes": ["The band edges are the crystal's own, and leave out the face's states in the gap.", "Layers, chains or molecules can stay where the learned potential left them, with forces under the limit, so the outer atoms' moves are unsure.", "The cut breaks 5.6 Al–Cl (2.32 Å) bonds per nm², for the two new faces together.", "The slab is bare and stoichiometric. A learned potential (PET-OMat) chose its cut and starting positions, from which r²SCAN+rVV10 relaxed it, with its middle held. A reconstruction may have been missed.", "The remaining notes are on the crystal's structure and ground state.", "The gap of a halide in r²SCAN+rVV10 is typically 25 to 35% too narrow, by our tests."], "caution": "Some of these results are doubtful; see the notes after them.", "values": {"surface_energy_J_per_m2": 0.3, "ionisation_energy_eV": 9.02, "electron_affinity_eV": 3.25, "ionisation_energy_hse06_eV": 9.63, "electron_affinity_hse06_eV": 3.04, "gap_at_face_eV": 5.11, "filled_surface_states_above_valence_top_eV": 0.66, "tensile_surface_stress_averaged_over_directions_N_per_m": -0.3, "outer_atoms_move_out_from_slab_middle_A": {"Cl": 0.53}}, "structure": {"cell": {"a": 5.924, "b": 10.254, "c": 6.12, "beta": 108.36}, "sites": [["Al", "4g", 0, 0.1665, 0], ["Cl", "4i", 0.2165, 0, 0.2294], ["Cl", "8j", 0.2478, 0.1783, 0.7727]], "relaxed_in": "r²SCAN+rVV10", "starting_structure": "a measured one from the Crystallography Open Database", "slab": {"atoms": 40, "thickness_A": 24.7, "surface_cell": {"a": 5.92, "b": 6.12, "gamma": 99.1}}}, "ground_state": {"method": "r²SCAN+rVV10", "program": "dft", "energy_above_hull_meV_per_atom": 0, "magnetic_order": "none"}, "notes_on_the_results": {"notes": ["Relaxing moves Cl atoms by up to 1.2 Å, so the values are of a face that has rearranged, and may no longer end as it was cut.", "Another cut of this face gives 0.27 J/m²."]}, "run_times": {"this_property": ["The learned potential PET-OMat, first guess at the structure, which DFT may not use (8 atoms): 14 s on 4 vCPUs (Intel Xeon).", "The learned potential PET-OMat, screening and relaxations of candidate slabs, 3 runs (at most 128 atoms): from 38 s (1 face) to 5.9 min (16 faces) on 16 vCPUs (AMD EPYC), summing to 7.3 min.", "r²SCAN+rVV10 relaxation in a fixed cell, 2 runs (24 atoms, 9 k-points, cell with vacuum): 15 s (3 steps) and 15 s (4 steps) on 4 vCPUs (Intel Xeon 6975P-C).", "r²SCAN+rVV10 relaxation in a fixed cell (24 atoms, 9 k-points, cell with vacuum, 11 steps): 4 s on one H100 GPU.", "r²SCAN+rVV10 single point, 6 runs: from 8 s (8 atoms, 80 k-points) to 26 s (24 atoms, 16 k-points, cell with vacuum) on 4 vCPUs (Intel Xeon), summing to 95 s.", "r²SCAN+rVV10 relaxation in a fixed cell, 7 runs (9 k-points, cell with vacuum): from 9 s (32 atoms, 2 steps) to 15 s (24 atoms, 7 steps) on 16 vCPUs (AMD EPYC), summing to 83 s.", "r²SCAN+rVV10 single point, 7 runs (16 k-points, cell with vacuum): from 10 s (24 atoms) to 19 s (40 atoms) on 16 vCPUs (AMD EPYC), summing to 96 s.", "r²SCAN+rVV10 single point, 5 runs (24 atoms, cell with vacuum): from 12 s to 16 s (both of those: 6 k-points) on 4 vCPUs (AMD EPYC), summing to 72 s.", "r²SCAN+rVV10 single point with band energies, 5 runs (16 k-points, cell with vacuum): from 26 s (32 atoms, bands at 29 k-points) to 45 s (40 atoms, bands at 29 k-points) on 16 vCPUs (AMD EPYC), summing to 2.8 min.", "r²SCAN+rVV10 single point with band energies, 2 runs (8 atoms, bands at 1 k-point): 5 s (30 k-points) and 5 s (36 k-points) on 4 vCPUs (AMD EPYC).", "HSE06 single point with band energies (8 atoms, 30 k-points, bands at 4 k-points): 13 s on 16 vCPUs (Intel Xeon).", "HSE06 single point, 5 runs (24 atoms, cell with vacuum): from 17 s to 30 s (both of those: 6 k-points) on 16 vCPUs (AMD EPYC), summing to 2.0 min.", "Together these used 4.3 vCPU-hours and 4 s of an H100.", "These runs were for 5 cuts of its faces together."]}}